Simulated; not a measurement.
{"formula": "YIn(AsO4)2", "space_group": "I-4m2", "property": "dielectric response", "method": {"name": "r²SCAN perturbation theory, at 0 K", "program": "dft", "known_error": "In our tests against measurements, in r²SCAN, electronic permittivities of main-group and closed-shell compounds were typically 4% too high (65 crystals), and static ones under 20 were 4% off (85, mostly measured at room temperature)."}, "notes": ["The indices and the reflectance, at normal incidence, hold well below the gap and above the vibrations, and the polarisability is by Clausius and Mossotti's relation. A single permittivity is a mean over directions, and the single index and the reflectance follow from the mean electronic permittivity. The principal indices are listed lowest first, and the birefringence is their spread.", "Tensors have x along a and y in the plane of a and b, and a Born tensor is that of the atom at its site's listed position, with a row for each direction of the field. An element's sites are numbered in the structure's order.", "The listed frequencies are harmonic, at Γ and transverse, with each degenerate set given once. Stability away from Γ wasn't calculated.", "The static permittivity is for a cell that keeps its shape, so it leaves out any part from a piezoelectric strain.", "The remaining notes are on the crystal's structure and ground state.", "The gap in r²SCAN is typically 20 to 30% too narrow, by our tests."], "structure": {"cell": {"a": 6.975, "c": 6.228}, "sites": [["Y", "2a", 0, 0, 0], ["In", "2c", 0, 0.5, 0.25], ["As", "2b", 0, 0, 0.5], ["As", "2d", 0, 0.5, 0.75], ["O", "8i", 0.1842, 0, 0.6769], ["O", "8i", 0.3198, 0, 0.0698]], "relaxed_in": "r²SCAN", "starting_structure": "a calculated one, made by putting other elements into a structure from the Materials Project or the Crystallography Open Database and relaxing it with the learned potential PET-OMat"}, "values": {"static_permittivity": 10.1, "electronic_permittivity": 3.54, "ionic_permittivity": 6.54, "refractive_index": 1.88, "principal_refractive_indices": [1.837, 1.837, 1.964], "birefringence": 0.127, "reflectance_below_the_gap": 0.093, "electronic_polarisability_Å3_per_formula_unit": 16.6, "static_permittivity_tensor": [[9.48, 0, 0], [0, 9.48, 0], [0, 0, 11.3]], "electronic_permittivity_tensor": [[3.37, 0, 0], [0, 3.37, 0], [0, 0, 3.86]], "born_charges_e": [{"site": "Y", "mean": 3.97, "tensor": [[3.89, 0, 0], [0, 3.89, 0], [0, 0, 4.14]]}, {"site": "In", "mean": 3.92, "tensor": [[3.81, 0, 0], [0, 3.81, 0], [0, 0, 4.15]]}, {"site": "As1", "mean": 3.55, "tensor": [[3.26, 0, 0], [0, 3.26, 0], [0, 0, 4.11]]}, {"site": "As2", "mean": 3.61, "tensor": [[3.29, 0, 0], [0, 3.29, 0], [0, 0, 4.25]]}, {"site": "O1", "mean": -1.88, "tensor": [[-2.45, 0, -0.56], [0, -1.06, 0], [-0.31, 0, -2.12]]}, {"site": "O2", "mean": -1.88, "tensor": [[-2.52, 0, -0.54], [0, -1.09, 0], [-0.49, 0, -2.04]]}], "infrared_active_frequencies_cm-1": [126, 141, 144, 187, 232, 248, 289, 301, 331, 429, 451, 515, 776, 830, 831, 889], "permittivity_that_each_adds": [0.09, 0.36, 0.65, 1.5, 0.93, 0.47, 0.6, 0.09, 0.67, 0.02, 0.38, 0.0, 0.55, 0.04, 0.14, 0.06], "other_optical_frequencies_cm-1": [81, 197, 213, 331, 407, 485, 849, 902], "highest_polar_longitudinal_frequency_cm-1": 940}, "ground_state": {"method": "r²SCAN", "program": "dft", "energy_above_hull_meV_per_atom": 27, "magnetic_order": "none"}, "notes_on_the_results": {"notes": ["Of the 6.54 that the ions add to the mean permittivity, 1.50 comes from the vibration at 187 cm⁻¹ (kinetic energy 38% O, 24% As, 23% In and 15% Y), 0.93 from that at 232 cm⁻¹ (37% O, 36% As and 17% In) and 0.67 from that at 331 cm⁻¹ (87% O and 13% As). The lowest vibration that adds 0.1 or more is at 141 cm⁻¹ (57% In, 25% Y and 11% As), and adds 0.36. The polar vibrations' mean frequency, weighted by what each adds and taken over inverse squares, is 219 cm⁻¹.", "The lowest optical vibration's kinetic energy is 100% O, and the highest one's 100% O."]}, "run_times": {"this_property": ["r²SCAN DFPT Γ-point phonons, permittivity and Born charges with their ground state (12 atoms, 4×4×4 k-mesh, further k-points of its own for the field's response): 26 s on 16 vCPUs (Intel Xeon)."]}}